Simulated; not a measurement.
{"formula": "RbKRuO4", "space_group": "P2_1/m", "property": "relaxed structure and formation energy", "method": {"name": "r²SCAN", "program": "dft", "known_error": "On oxides and halides in our tests, it missed measured formation enthalpies by 0.07 eV per atom and volumes by 1% on average. Its competing phases and elements may have used any of our builds. Put on one zero, their energies agreed within 0.13 meV per atom in nine of ten, but about one magnetic run in fifty ended in another state."}, "notes": ["A learned potential took the relaxation's first steps, and DFT finished it. No distortion of lower symmetry was looked for, except any that an order of spins or orbitals brings, so the crystal may be unstable against one.", "The hull is built from a list of measured and predicted phases of these elements, in the same method. Most of those were relaxed by a learned potential and then loosely by DFT, which in a few left the potential's cell as it was.", "In our tests the cohesive energies of 22 transition metals missed by 0.4 eV per atom on average, and a compound carries its elements' errors in proportion.", "A label such as O1 counts that element's sites, in the structure's order.", "The formation energy is relative to bcc Rb, bcc K, hcp Ru and O₂ molecules.", "Our list of phases has no other structure of this formula, so none was compared.", "Its gap is called direct or indirect in the zone of the magnetic cell, which is twice as large as the crystal's primitive cell and folds its bands.", "The calculation leaves out spin–orbit coupling, which is strong on Ru, and can change or remove the moments, and with them the order and any gap.", "r²SCAN can choose the wrong magnetic order, or give one to a crystal that really has none."], "caution": "Some of these results are doubtful; see the notes after them.", "structure": {"cell": {"a": 6.389, "b": 6.234, "c": 7.615, "beta": 109.21}, "sites": [["Rb", "2e", 0.2016, 0.25, 0.4351], ["K", "2e", 0.3077, 0.25, 0.9605], ["Ru", "2e", 0.7503, 0.25, 0.8081], ["O", "2e", 0.9066, 0.25, 0.0473], ["O", "2e", 0.9224, 0.25, 0.6673], ["O", "4f", 0.4342, 0.5274, 0.2421]], "relaxed_in": "r²SCAN", "before_relaxation": {"source": "a calculated one from the Alexandria database", "space_group": "P2_1/m", "cell": {"a": 6.478, "b": 6.485, "c": 7.714, "beta": 108.68}, "sites": [["Rb", "2e", 0.2057, 0.25, 0.4346], ["K", "2e", 0.312, 0.25, 0.967], ["Ru", "2e", 0.755, 0.25, 0.8094], ["O", "2e", 0.9092, 0.25, 0.048], ["O", "2e", 0.9312, 0.25, 0.6707], ["O", "4f", 0.4284, 0.5318, 0.2404]]}}, "values": {"formation_energy_eV_per_atom": -1.451, "energy_above_hull_meV_per_atom": 40, "cohesive_energy_eV_per_atom": 4.2, "band_gap_eV": 1.36, "gap_is_direct": true, "least_direct_gap_eV": 1.36, "density_g_per_cm3": 3.36, "volume_Å3_per_atom": 20.46, "magnetic_order": "antiferromagnetic", "kind_of_order_is_decided_in_this_method": true, "net_moment_μB_per_formula_unit": 0.0, "dimensions_of_bonding": 3, "is_polar": false, "nearest_neighbours_Å": {"Ru–O": 1.77, "K–O": 2.66, "Rb–O": 2.9}, "neighbours": {"Rb": "8 O at 2.90 to 3.25 Å", "K": "8 O (6 at 2.66 to 2.95 and 2 at 3.40 Å) and 2 Ru at 3.36 and 3.39 Å [1 more O at 3.66 Å]", "Ru": "4 O (2 at 1.77 and 2 at 1.78 Å) [RuO₄ tetrahedron, angles 103 to 112°]", "O1": "1 Ru at 1.77 Å, 3 K (1 at 2.85 and 2 at 3.40 Å) and 1 Rb at 2.93 Å", "O2": "1 Ru at 1.77 Å, 1 K at 2.73 Å and 3 Rb (1 at 2.90 and 2 at 3.25 Å)", "O3": "1 Ru at 1.78 Å, 2 K at 2.66 and 2.95 Å and 2 Rb at 2.97 and 3.10 Å"}, "shortest_distances_of_other_pairs_Å": {"Rb–Ru": 3.69, "Rb–K": 3.83, "K–K": 3.89}, "lowest_mixture_of_other_formulas": [{"formula": "K2RuO4", "space_group": "P2_1/c", "share_of_atoms": 0.5, "formation_energy_eV_per_atom": -1.506, "structure_is_by_analogy": true}, {"formula": "Rb2RuO4", "space_group": "Pnma", "share_of_atoms": 0.5, "formation_energy_eV_per_atom": -1.476, "structure_is_from": "the Materials Project"}], "energy_above_that_mixture_meV_per_atom": 40}, "notes_on_the_results": {"notes": ["Without a U, the gap in r²SCAN of a compound with moments on an open d shell can be several times too narrow."]}, "run_times": {"relaxation_and_ground_state": ["The learned potential PET-MAD, first guess at the structure, which DFT may not use (14 atoms): 13 s on 4 vCPUs (AMD EPYC).", "r²SCAN single point, 12 runs: from 13 s (14 atoms, 36 k-points, spin-polarised) to 28 s (28 atoms, 12 k-points, spin-polarised, light settings) on 4 vCPUs (Intel Xeon), summing to 4.0 min.", "r²SCAN single point, 4 runs (spin-polarised): from 9 s (28 atoms, 12 k-points, light settings) to 46 s (28 atoms, 75 k-points) on 16 vCPUs (Intel Xeon), summing to 80 s.", "r²SCAN relaxation (14 atoms, 36 k-points, spin-polarised, 5 steps): 15 s on 16 vCPUs (Intel Xeon).", "r²SCAN single point with band energies, 2 runs (28 atoms, 75 k-points, spin-polarised): 40 s (bands at 22 k-points) and 62 s (bands at 54 k-points) on 16 vCPUs (Intel Xeon).", "Together these used 69 vCPU-minutes."]}}